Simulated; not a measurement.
{"formula": "LiMnFeF6", "space_group": "P321", "property": "magnetic ordering temperature, exchange couplings and magnons", "method": {"name": "r²SCAN+U (U = 1.7 eV on Mn and 2.5 eV on Fe) fit to collinear orders' energies, with a classical Monte Carlo", "program": "The DFT code and UppASD 6.0.2", "known_error": "On oxides and fluorides with a U it was mostly too low, and came within a quarter of the measured ordering temperature for 7 of 9 in our first test but only 1 of 11 in a second, where it gave 0.1 to 2 times the measured one, and it was far too high for a ferromagnetic iodide."}, "notes": ["The couplings are from the energies of collinear orders, with the relaxed crystal held. 12 runs were made, in cells of up to 54 atoms. The k-meshes have 18 to 36 points.", "The Curie–Weiss temperature is much rougher than an ordering temperature, and can have the wrong sign where couplings compete.", "A coupling's neighbours are the number of such pairs that an atom of its first site has, on average.", "With the same couplings, quantum spins S would have mean-field and Curie–Weiss temperatures (S + 1)/S times as large as these classical ones.", "With a U the couplings and magnons may still be too strong. Classical spins order too low, which can hide that in the temperature.", "An element's sites are numbered as they come in the structure.", "The remaining notes are on the crystal's structure and ground state.", "In our tests on five chlorides and bromides, the gap in r²SCAN with a U was up to 1.5 eV too narrow. We have tested no fluoride, whose gap may be several eV too narrow.", "r²SCAN+U can choose the wrong magnetic order, or give one to a crystal that really has none."], "caution": "Some of these results are doubtful; see the notes after them.", "values": {"curie_temperature_K": 162, "mean_field_temperature_K": 258, "curie_weiss_temperature_K": -236, "model_keeps_the_order": true, "magnon_bandwidth_meV": null, "mean_spins_with_what_they_induce_μB": {"Mn": 5.0, "Fe1": 5.0, "Fe2": 5.0}, "chief_couplings": [{"pair": "Mn–Fe1", "distance_Å": 3.17, "neighbours": 1, "spins": "opposed", "J_meV": -2.2}, {"pair": "Mn–Fe2", "distance_Å": 3.65, "neighbours": 4, "spins": "opposed", "J_meV": -14.0}, {"pair": "Mn–Mn", "distance_Å": 4.72, "neighbours": 2, "spins": "parallel", "J_meV": -0.7}, {"pair": "Mn–Mn", "distance_Å": 4.82, "neighbours": 4, "spins": "parallel", "J_meV": -0.42}, {"pair": "Fe1–Fe1", "distance_Å": 4.72, "neighbours": 2, "spins": "parallel", "J_meV": -1.8}, {"pair": "Fe2–Fe2", "distance_Å": 4.72, "neighbours": 2, "spins": "parallel", "J_meV": -0.8}]}, "measured": ["Measured: Curie temperature 112.7 K (β, ferrimagnet; ordering of 2d sublattice, 1a Fe unsplit to 4.2 K, Mössbauer spectroscopy)."], "structure": {"cell": {"a": 8.715, "c": 4.721}, "sites": [["Li", "3e", 0.2959, 0, 0], ["Mn", "3f", 0.6367, 0, 0.5], ["Fe", "1b", 0, 0, 0.5], ["Fe", "2d", "1/3", "2/3", 0.9997], ["F", "6g", 0.0993, 0.8849, 0.7271], ["F", "6g", 0.1213, 0.5415, 0.7697], ["F", "6g", 0.2213, 0.7689, 0.2265]], "relaxed_in": "r²SCAN+U (U = 1.7 eV on Mn and 2.5 eV on Fe)", "starting_structure": "a calculated one from the Materials Project"}, "ground_state": {"method": "r²SCAN+U", "program": "dft", "energy_above_hull_meV_per_atom": 12, "magnetic_order": "ferrimagnetic"}, "notes_on_the_results": {"notes": ["They are fitted to E = −Σ J e·e over pairs of unit vectors, so a positive J favours parallel spins. There are 7 couplings, out to 4.8 Å, which take in those of longer bonds. The fit misses the energies by 0.20 meV per spin, where those energies span 59 meV per spin.", "All of one atom's couplings add up to: Mn +55.4, Fe1 +2.99, Fe2 +82.7 meV. In such a sum each counts as positive where it favours this order. In the model, parallel spins lie 58 meV per spin above this order, with the structure held.", "This order isn't quite stable in the model, but cooling it in UppASD finds nothing that is lower by a thousandth of its energy.", "Since this order isn't stable in the model, it has no magnons.", "The remaining notes are on the crystal's structure and ground state.", "The crystal lies 12 meV per atom above another structure of this formula, one from the Materials Project in space group P321 too but with its atoms arranged differently."]}, "run_times": {"this_property": ["r²SCAN+U single point, 4 runs (27 atoms, 36 k-points, spin-polarised): 34 to 50 s each on 4 vCPUs (AMD EPYC), summing to 2.5 min.", "r²SCAN+U single point, 8 runs (spin-polarised): from 19 s (27 atoms, 36 k-points) to 43 s (54 atoms, 18 k-points) on 16 vCPUs (AMD EPYC), summing to 3.7 min.", "UppASD, classical Heisenberg Monte Carlo temperature scan with the model's ground state (6 spins and 27 couplings per cell, supercells of some thousands of spins): 25 s on 16 vCPUs (AMD EPYC).", "Together these used 77 vCPU-minutes."]}}